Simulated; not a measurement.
{"formula": "KNF5", "space_group": "C2/m", "property": "Bader charges", "method": {"name": "r²SCAN+rVV10, with Bader's analysis of the density", "program": "our DFT code", "known_error": "In our tests on over 100 crystals, our DFT code's and VASP's mean charges of an element differed by 0.01 e in the median, and by about 0.3 e at most, in perchlorates, where our DFT code's match a calculation with all the electrons."}, "notes": ["Sites are numbered by element in the order of the structure's list, and are given only where an element's atoms differ by 0.05 e or more.", "A Bader charge is not an oxidation state: in a salt it's usually smaller, and in an alloy it also counts how the atoms share the space.", "Our own script averages the atoms' charges, and gives any maximum of the density on a bond between two like atoms of a non-metal or metalloid to those atoms.", "The remaining notes are on the crystal's structure and ground state.", "Where the moments lie on non-metals, the gap in r²SCAN+rVV10 can be far narrower than a hybrid functional's.", "r²SCAN+rVV10 can choose the wrong magnetic order, or give one to a crystal that really has none."], "caution": "The crystal's structure or ground state is in some doubt; see the notes after the results.", "values": {"mean_charges_e": {"K": 0.91, "N": 0.91, "F": -0.36}, "charges_of_unlike_sites_e": {"F1": -0.45, "F2": -0.29, "F3": -0.45, "F4": -0.31}, "mean_basin_volumes_Å3": {"K": 18.7, "N": 9.6, "F": 15.0}}, "structure": {"cell": {"a": 7.045, "b": 7.272, "c": 8.402, "beta": 97.17}, "sites": [["K", "4e", 0.25, 0.25, 0], ["N", "4i", 0.2145, 0, 0.4193], ["F", "4i", 0.0135, 0, 0.1171], ["F", "4i", 0.2982, 0, 0.5761], ["F", "4i", 0.4802, 0, 0.8833], ["F", "8j", 0.1942, 0.3523, 0.6428]], "relaxed_in": "r²SCAN+rVV10", "starting_structure": "a calculated one from the Alexandria database"}, "ground_state": {"method": "r²SCAN+rVV10", "program": "our DFT code", "energy_above_hull_meV_per_atom": 28, "magnetic_order": "ferromagnetic", "kind_of_order_is_decided_in_this_method": false}, "notes_on_the_results": {"notes": ["The basins leave out 3% of the cell, where the density is under 0.001 electrons per bohr³.", "The remaining notes are on the crystal's structure and ground state.", "The crystal's relaxation began in space group P-1 with 14 atoms in the primitive cell, and ended within 0.03 Å of the higher symmetry of space group C2/m.", "The magnetic order is undecided, since the lowest states are too close to rank with confidence."]}, "run_times": {"this_property": ["Our DFT code, r²SCAN+rVV10 single point with Bader charges (14 atoms, 256 k-points, spin-polarised): 41 s on 16 vCPUs (AMD EPYC)."]}}